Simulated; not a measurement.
{"material": "amorphous SiO₂/largely crystalline HfO₂ with an oxide layer of 75% Pb and 25% Sc", "family": "dipole layers between amorphous silica and largely crystalline hafnia", "design": {"dopant": "Sc", "codopant": "Pb", "share": 75}, "added_cations_1e14_per_cm2": {"Pb": 5.44, "Sc": 1.81}, "method": "Learned potentials made this structure. NEP89 quenched the two films, and PET-MAD relaxed them, and then, with every mass set to 25 u, melted the middle of the stack at 5000 K, held it at 3200 K for 4.5 ps, cooled it to 1400 K in 9 ps and then to 100 K, and relaxed it. r²SCAN at 500 eV (PAW, Γ point, dipole correction) then relaxed it for up to 12 steps, towards 0.12 eV/Å. Atoms tagged 0 stayed where the potentials put them, and those tagged 2 moved as one body. The undoped stacks' and crystalline oxides' values were calculated beforehand in the DFT code, with the same PAW files. A threshold shift is the vacuum step of a blank, which is the same stack with a layer of HfO₂, less this stack's.", "check_against_measurements": "This method missed its check: for six elements, differences between mean shifts were 0.32 V off, where 0.25 was allowed and predicting no change gives 0.44. That supports a large change's direction, and not its size. The other quantities are unchecked. No measured shift was compared for Pb. Measured with Sc alone, in other stacks: −0.05 V for a whole film of its oxide, with fixed charge taken out (Adachi et al., ECS Transactions 11(4), 157, 2007).", "limits": "There is no silicon channel, gate metal or fixed charge, and the layer was put at the interface by hand. The potentials have no explicit long-range electrostatics. PET-MAD's energies favour large dipoles more than r²SCAN's do, so it probably exaggerates differences between layers. The slab's free faces can set its gap. The melt's height is fixed by an assumed volume for each oxide, which the added thickness mostly repeats.", "note": "This is one small glass. Its step scatters from glass to glass by 0.6 to 1.2 V, depending on the layer, so only the mean of many is a prediction. A state's shares are as the DFT code divides it among the atoms, and another division would give other shares.", "zero_of_the_shifts": "The blank only adds HfO₂ to HfO₂, which should shift nothing, yet its vacuum step lies 0.26 ± 0.05 V from that of the stack with no layer, for an unknown cause. So the zero of these shifts is unsure by about that much, and those from the blank were mostly more negative than the measured ones.", "threshold_shift_of_all_cells_V": {"mean": -0.781, "standard_error": 0.069, "cells": 127, "mean_from_the_stack_with_no_layer": -0.507}, "r2SCAN": {"vacuum_step_hafnia_less_silica_eV": -1.468, "slab_gap_eV": 3.726, "highest_filled_state_shares": {"O": 0.82, "Si": 0.01, "Hf": 0.02, "Pb": 0.14, "Sc": 0.01}, "lowest_empty_state_shares": {"O": 0.43, "Si": 0.0, "Hf": 0.21, "Pb": 0.35, "Sc": 0.0}, "threshold_shift_V": -0.373, "largest_force_left_eV_per_angstrom": 0.584, "dopants": {"Pb": {"effective_coordination_number": 4.01, "oxygen_bond_angstrom": 2.421, "share_of_its_oxygens_on_Si": 0.48, "share_of_its_oxygens_on_Hf": 0.57}, "Sc": {"effective_coordination_number": 5.9, "oxygen_bond_angstrom": 2.126, "share_of_its_oxygens_on_Si": 0.5, "share_of_its_oxygens_on_Hf": 0.58}}, "Si_O_Si_bridges": 42, "oxygens_on_one_Si": 12, "O_O_bonds": 0}, "structure_from_the_learned_potentials": {"cell_angstrom": [10.5, 10.5, 29.0], "elements": "O Si O Si O O Si Si O Si O Si O O O O Si O O O O Si Si O O O Si O O O O O Si O O O O Si O O O O Si O O Si Si Si O O O Si O O Si O O O O O O Si Si O O O O O Si Si Si Si O Hf O O Hf O O O Hf Hf O O O Hf O Hf O Hf O O Hf O O O O Hf O O O O O Hf Hf O O Hf Hf O O Hf Hf O Hf O O Hf O O O O O O O O Hf O Hf O Hf O O O O O O Hf O O O Hf Hf Hf Pb O Pb Sc O O Pb O O Sc Pb O O Pb Pb O O", "tags": "00111000011111000101011110011001010101110110101111110011011000000000001111222222211212111121222212111111212122222222212111122221112212121111211111111111111111111", "positions_angstrom": [[10.264, 2.8, 5.326], [2.263, 7.018, 6.871], [4.56, 5.161, 12.91], [8.023, 0.954, 16.43], [4.025, 8.5, 10.256], [3.798, 2.827, 8.116], [10.419, 5.594, 7.366], [8.931, 3.667, 5.835], [3.517, 6.931, 5.868], [5.012, 8.848, 11.501], [4.437, 1.18, 9.972], [3.605, 2.535, 9.702], [7.746, 3.855, 10.584], [6.074, 9.912, 10.836], [2.628, 7.058, 8.451], [5.298, 7.05, 7.692], [6.586, 6.3, 8.284], [6.68, 0.029, 16.214], [7.691, 7.498, 8.349], [8.852, 6.41, 10.433], [1.378, 5.684, 6.688], [1.558, 1.396, 11.525], [3.783, 0.336, 13.597], [9.41, 2.223, 9.776], [0.756, 0.09, 10.997], [4.754, 1.205, 6.174], [3.985, 2.627, 6.511], [6.985, 1.536, 9.609], [2.786, 1.129, 12.57], [5.816, 10.239, 8.145], [1.142, 0.468, 5.957], [5.883, 7.683, 12.103], [9.658, 3.0, 8.396], [10.094, 4.531, 13.337], [2.437, 2.69, 5.963], [2.124, 4.42, 12.415], [10.167, 6.987, 8.143], [7.586, 5.423, 10.867], [4.086, 3.78, 10.629], [5.182, 1.001, 14.142], [7.506, 3.908, 5.049], [1.424, 8.191, 10.408], [5.824, 0.441, 9.609], [3.308, 9.922, 7.267], [0.532, 2.311, 12.388], [5.055, 7.336, 6.104], [0.584, 9.467, 9.848], [9.059, 7.484, 9.208], [6.388, 5.834, 9.829], [7.998, 1.683, 12.101], [9.534, 8.922, 9.784], [3.526, 4.875, 11.706], [1.452, 8.335, 6.363], [1.031, 9.946, 8.363], [2.814, 7.471, 9.987], [2.106, 2.187, 10.216], [5.306, 8.948, 5.881], [3.079, 6.184, 10.883], [7.566, 5.517, 12.475], [5.923, 6.235, 5.239], [10.247, 4.506, 8.549], [1.723, 9.815, 6.941], [6.281, 4.722, 5.81], [6.855, 5.044, 7.299], [4.933, 3.802, 5.882], [8.547, 2.899, 7.218], [9.44, 5.187, 6.145], [0.447, 2.175, 7.811], [0.943, 2.064, 6.242], [4.836, 10.209, 6.839], [0.956, 3.638, 13.248], [8.017, 2.26, 10.613], [5.648, 1.03, 18.36], [4.216, 7.468, 16.845], [0.459, 6.355, 23.888], [0.454, 8.797, 23.949], [9.209, 2.409, 23.526], [2.205, 6.404, 21.929], [3.955, 6.354, 23.886], [2.206, 1.157, 21.945], [2.205, 7.65, 23.518], [3.696, 3.274, 18.307], [4.722, 3.005, 16.543], [9.205, 9.129, 22.136], [6.896, 5.174, 15.367], [5.708, 2.409, 23.527], [3.872, 10.185, 20.335], [5.964, 1.948, 20.025], [5.264, 5.879, 17.652], [2.471, 0.815, 19.832], [5.703, 6.408, 21.928], [5.225, 7.356, 15.205], [0.458, 4.992, 22.411], [2.206, 3.875, 22.13], [7.457, 8.797, 23.951], [0.456, 3.554, 23.946], [7.775, 8.183, 17.465], [9.206, 7.653, 23.519], [8.562, 0.375, 17.878], [2.536, 6.941, 15.841], [10.028, 6.709, 15.798], [7.371, 0.012, 20.197], [4.722, 9.343, 17.322], [0.988, 7.515, 16.996], [3.956, 10.244, 22.427], [0.492, 0.097, 20.22], [9.209, 6.405, 21.932], [9.161, 4.223, 19.36], [7.457, 10.245, 22.429], [5.708, 3.88, 22.132], [7.458, 1.112, 23.904], [2.207, 2.407, 23.527], [0.456, 10.244, 22.428], [9.21, 3.875, 22.128], [7.46, 4.991, 22.408], [0.46, 1.11, 23.904], [3.954, 8.795, 23.947], [9.235, 1.061, 19.695], [3.958, 1.109, 23.903], [8.239, 5.055, 17.723], [5.704, 3.767, 18.956], [0.821, 9.386, 16.974], [3.824, 2.388, 20.112], [5.707, 9.133, 22.14], [7.46, 3.554, 23.942], [5.707, 1.161, 21.945], [5.706, 7.651, 23.518], [0.335, 4.89, 20.34], [8.1, 6.744, 16.172], [2.668, 7.373, 18.409], [3.956, 4.991, 22.41], [2.205, 9.13, 22.136], [7.88, 7.515, 14.347], [9.207, 1.156, 21.946], [8.883, 0.808, 15.077], [7.454, 6.357, 23.882], [2.775, 1.47, 17.89], [1.988, 5.943, 19.607], [10.181, 2.584, 18.878], [7.89, 2.671, 19.974], [3.956, 3.552, 23.943], [6.5, 4.082, 16.986], [6.526, 9.57, 18.318], [5.722, 6.015, 19.692], [8.149, 3.341, 13.755], [7.62, 2.518, 16.599], [9.73, 6.82, 13.217], [6.083, 6.501, 13.654], [6.009, 7.927, 19.412], [7.577, 5.376, 20.288], [8.925, 7.645, 19.849], [0.151, 6.755, 18.711], [3.898, 5.347, 20.268], [4.71, 0.74, 16.33], [3.319, 4.71, 15.027], [1.574, 3.321, 14.699], [4.171, 9.509, 12.735], [7.241, 10.275, 13.644], [1.034, 0.873, 16.06], [3.077, 0.134, 15.07], [2.261, 4.569, 18.196]]}, "structure_after_r2SCAN": {"cell_angstrom": [10.5, 10.5, 29.0], "elements": "O Si O Si O O Si Si O Si O Si O O O O Si O O O O Si Si O O O Si O O O O O Si O O O O Si O O O O Si O O Si Si Si O O O Si O O Si O O O O O O Si Si O O O O O Si Si Si Si O Hf O O Hf O O O Hf Hf O O O Hf O Hf O Hf O O Hf O O O O Hf O O O O O Hf Hf O O Hf Hf O O Hf Hf O Hf O O Hf O O O O O O O O Hf O Hf O Hf O O O O O O Hf O O O Hf Hf Hf Pb O Pb Sc O O Pb O O Sc Pb O O Pb Pb O O", "tags": "00111000011111000101011110011001010101110110101111110011011000000000001111222222211212111121222212111111212122222222212111122221112212121111211111111111111111111", "positions_angstrom": [[10.264, 2.8, 5.326], [2.263, 7.018, 6.871], [4.472, 5.202, 12.96], [7.92, 0.855, 16.111], [4.08, 8.507, 10.14], [3.798, 2.827, 8.116], [10.419, 5.594, 7.366], [8.931, 3.667, 5.835], [3.517, 6.931, 5.868], [4.954, 8.901, 11.444], [4.319, 1.148, 9.946], [3.562, 2.556, 9.688], [7.953, 3.931, 10.253], [6.038, 9.98, 10.822], [2.628, 7.058, 8.451], [5.298, 7.05, 7.692], [6.586, 6.3, 8.284], [6.575, -0.058, 15.884], [7.691, 7.498, 8.349], [8.801, 6.469, 10.488], [1.378, 5.684, 6.688], [1.439, 1.524, 11.401], [3.671, 0.436, 13.379], [9.368, 2.067, 9.687], [0.702, 0.16, 10.947], [4.754, 1.205, 6.174], [3.985, 2.627, 6.511], [6.82, 1.674, 9.537], [2.686, 1.302, 12.42], [5.816, 10.239, 8.145], [1.142, 0.468, 5.957], [5.792, 7.774, 12.162], [9.658, 3.0, 8.396], [10.165, 4.792, 13.264], [2.437, 2.69, 5.963], [2.106, 4.454, 12.302], [10.167, 6.987, 8.143], [7.572, 5.399, 10.788], [4.099, 3.768, 10.639], [5.099, 1.052, 13.877], [7.506, 3.908, 5.049], [1.472, 8.249, 10.426], [5.749, 0.49, 9.578], [3.308, 9.922, 7.267], [0.39, 2.457, 12.237], [5.055, 7.336, 6.104], [0.584, 9.484, 9.842], [9.054, 7.482, 9.219], [6.343, 5.841, 9.813], [7.832, 1.834, 11.979], [9.548, 8.917, 9.789], [3.537, 4.902, 11.674], [1.452, 8.335, 6.363], [1.031, 9.946, 8.363], [2.838, 7.503, 9.963], [2.019, 2.306, 10.107], [5.306, 8.948, 5.881], [3.142, 6.232, 10.87], [7.276, 5.216, 12.344], [5.923, 6.235, 5.239], [10.247, 4.506, 8.549], [1.723, 9.815, 6.941], [6.281, 4.722, 5.81], [6.855, 5.044, 7.299], [4.933, 3.802, 5.882], [8.547, 2.899, 7.218], [9.44, 5.187, 6.145], [0.447, 2.175, 7.811], [0.943, 2.064, 6.242], [4.836, 10.209, 6.839], [0.905, 3.745, 13.116], [7.963, 2.324, 10.466], [5.525, 0.945, 17.995], [4.274, 7.456, 16.747], [0.181, 6.121, 23.495], [0.176, 8.562, 23.557], [8.931, 2.174, 23.134], [1.927, 6.17, 21.536], [3.676, 6.119, 23.493], [1.928, 0.922, 21.552], [1.927, 7.416, 23.125], [3.513, 3.38, 18.073], [4.547, 2.991, 16.242], [8.927, 8.895, 21.743], [6.876, 5.01, 15.107], [5.43, 2.174, 23.134], [3.582, 10.015, 19.918], [5.68, 1.8, 19.692], [4.824, 5.453, 17.338], [2.175, 0.584, 19.301], [5.424, 6.174, 21.536], [5.804, 7.246, 15.463], [0.18, 4.757, 22.018], [1.928, 3.64, 21.737], [7.179, 8.562, 23.558], [0.178, 3.319, 23.553], [7.81, 8.164, 17.263], [8.928, 7.418, 23.127], [8.421, 0.235, 17.539], [2.592, 7.362, 15.659], [10.1, 7.121, 15.812], [7.146, -0.28, 19.813], [4.566, 9.389, 16.951], [1.135, 7.913, 16.984], [3.678, 10.009, 22.034], [0.222, -0.127, 19.906], [8.931, 6.17, 21.54], [8.882, 3.995, 19.073], [7.179, 10.01, 22.037], [5.43, 3.645, 21.739], [7.179, 0.877, 23.511], [1.929, 2.172, 23.135], [0.178, 10.009, 22.035], [8.932, 3.64, 21.735], [7.182, 4.756, 22.016], [0.182, 0.875, 23.511], [3.676, 8.561, 23.555], [9.013, 0.861, 19.37], [3.679, 0.875, 23.51], [8.095, 5.026, 17.464], [5.577, 3.616, 18.699], [1.292, 9.808, 17.439], [3.586, 2.207, 19.73], [5.429, 8.899, 21.747], [7.182, 3.319, 23.549], [5.429, 0.926, 21.552], [5.427, 7.417, 23.125], [0.012, 4.829, 19.918], [8.019, 6.728, 15.961], [2.731, 7.244, 18.235], [3.678, 4.756, 22.018], [1.927, 8.895, 21.744], [8.076, 7.234, 14.032], [8.929, 0.921, 21.554], [8.821, 0.729, 14.8], [7.176, 6.122, 23.489], [2.612, 1.616, 17.501], [1.752, 5.867, 19.313], [9.985, 2.399, 18.614], [7.646, 2.429, 19.679], [3.678, 3.318, 23.551], [6.333, 3.958, 16.674], [6.396, 9.494, 17.901], [5.461, 5.779, 19.329], [8.243, 3.472, 13.665], [7.494, 2.411, 16.338], [10.185, 7.085, 13.427], [6.132, 6.451, 13.559], [5.641, 7.632, 18.635], [7.277, 5.144, 19.949], [8.737, 7.507, 19.494], [0.242, 7.122, 18.648], [3.642, 5.027, 19.872], [4.601, 0.774, 16.04], [3.155, 4.784, 14.969], [1.5, 3.323, 14.555], [3.966, 9.573, 12.549], [7.212, 10.403, 13.262], [0.99, 1.066, 15.862], [2.953, 0.253, 14.838], [1.955, 4.542, 17.846]]}, "run_times": ["melt and quench of 2 cells with the learned potential PET-MAD, 64 runs (161 atoms): 2,574 to 8,389 s each on 4 vCPUs (AMD EPYC, Intel Xeon).", "r²SCAN relaxation, 128 runs (161 atoms): 114 to 1,259 s each on 16 vCPUs (AMD EPYC, Intel Xeon).", "HSE06 single point, 4 runs (161 atoms): 429 to 962 s each on 16 vCPUs (AMD EPYC, Intel Xeon)."]}